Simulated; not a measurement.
{"formula": "TaNbFe2", "space_group": "Fm-3m", "property": "magnetic moments under pressure", "method": {"name": "r²SCAN, from cells of slightly less and more volume with the shape and atoms relaxed, at 0 K", "program": "dft", "known_error": "In our tests of r²SCAN on three strongly magnetic metals, the net moment's fall with pressure was within 12% of the measured one in two of them, but three times too small in YFe₂, and in 29 crystals whose d ln m/d ln V was 1 or more, another meta-GGA found no magnetic order in half, and typically differed by a factor of two in the rest."}, "notes": ["The values leave out spin–orbit coupling.", "The remaining notes are on the crystal's structure and ground state.", "r²SCAN puts the magnetic metals Cr, Fe and Co too low in energy beside many of their compounds, so one that has been made can seem unstable, most of all where that element is among its competing phases.", "r²SCAN can give a metal moments that are too large, or that the real one lacks, and can choose the wrong order."], "values": {"log_moment_slope_with_log_volume": 2.83, "hydrostatic_bulk_modulus_GPa": 191}, "structure": {"cell": {"a": 6.139}, "sites": [["Ta", "4a", 0, 0, 0], ["Nb", "4b", 0.5, 0.5, 0.5], ["Fe", "8c", 0.25, 0.25, 0.25]], "relaxed_in": "r²SCAN", "starting_structure": "a calculated one from the Alexandria database"}, "ground_state": {"method": "r²SCAN", "program": "dft", "energy_above_hull_meV_per_atom": 73, "magnetic_order": "ferromagnetic"}, "notes_on_the_results": {"notes": ["With 2% less and more volume (steps of 0.02 in ln V), and the shape and atoms relaxed, in the same magnetic order, the pressure changes by +4.02 and −3.60 GPa, which is a bulk modulus of 191 GPa.", "The integral of the spin density's size, which is 1.19 μB per atom, changes by −5.40% when squeezed and by +5.93% when stretched, so d ln m/d ln V is 2.83. The net moment changes by −0.019 and +0.025 μB per formula unit."]}, "run_times": {"this_property": ["r²SCAN relaxation in a fixed cell, 3 runs (4 atoms, 15×15×15 k-mesh, spin-polarised, 1 step): 5 to 10 s each on 16 vCPUs, summing to 21 s."]}}